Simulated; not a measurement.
{"formula": "Sr2RuH6", "space_group": "Fm-3m", "property": "Seebeck coefficient against doping and temperature", "of": {"carriers": "holes"}, "method": {"name": "Boltzmann equation at a constant relaxation time, on HSE06's bands with spin–orbit coupling, as our own script fitted them to its levels and r²SCAN's", "program": "The DFT code and BoltzTraP2 26.3.1", "known_error": "In our only tests with gaps over 1 eV in r²SCAN, on three oxides and TiCoSb, whose gaps reach 2.2 eV, it fell short of all 14 measured coefficients, typically by a third."}, "notes": ["BoltzTraP2 interpolated the bands from 69 k-points that symmetry leaves distinct, and misses further points near the edges by about 1 meV.", "Each mass is that of one parabolic band with as many holes and the same conductivity or Seebeck coefficient.", "While one sign of carrier conducts, the coefficient depends on how the relaxation time changes with energy, and not on its length. The second set of values has scattering in proportion to the density of states, which in doped crystals missed measurements by more, nearly always falling short, and sometimes had the wrong sign.", "Doping only moves the Fermi level in the static crystal's bands, which is crude at 10²¹ per cm³. Phonon drag and polarons are left out, and whether the crystal can be so doped or so heated isn't calculated.", "The remaining notes are on the crystal's structure and ground state.", "The gap in r²SCAN is typically 20 to 30% too narrow, by our tests."], "caution": "Some of these results are doubtful; see the notes after them.", "structure": {"cell": {"a": 7.591}, "sites": [["Sr", "8c", 0.25, 0.25, 0.25], ["Ru", "4a", 0, 0, 0], ["H", "24e", 0.2261, 0, 0]], "relaxed_in": "r²SCAN", "starting_structure": "a measured one from the Crystallography Open Database"}, "values": {"net_doping_per_cm3": [1e+18, 1e+19, 1e+20, 1e+21], "seebeck_coefficient_microvolt_per_K": {"300 K": [798, 600, 402, 206], "600 K": [899, 700, 502, 308], "900 K": [977, 779, 581, 385]}, "seebeck_coefficient_with_scattering_by_density_of_states_microvolt_per_K": {"300 K": [729, 531, 333, 139], "600 K": [873, 677, 480, 291], "900 K": [1018, 820, 622, 431]}, "conductivity_over_relaxation_time_1e18_per_ohm_m_s": {"300 K": [0.00068, 0.0068, 0.067, 0.59], "600 K": [0.00034, 0.0034, 0.034, 0.32], "900 K": [0.00031, 0.0031, 0.031, 0.31]}, "fermi_level_below_the_valence_band_top_eV": {"300 K": [-0.19, -0.13, -0.07, -0.01], "600 K": [-0.45, -0.33, -0.21, -0.09], "900 K": [-0.71, -0.53, -0.35, -0.17]}, "conductivity_mass_in_electron_masses": {"300 K": [42, 42, 42, 48], "600 K": [83, 83, 84, 88], "900 K": [91, 91, 91, 92]}, "seebeck_mass_in_electron_masses": {"300 K": [11, 11, 11, 10], "600 K": [12, 12, 12, 12], "900 K": [14, 14, 14, 14]}, "highest_power_factor_over_relaxation_time_1e10_W_per_m_K2_s": {"300 K": 2.5, "600 K": 3.0, "900 K": 4.5}, "doping_at_that_power_factor_per_cm3": {"300 K": 1e+21, "600 K": 1e+21, "900 K": 1e+21}, "seebeck_coefficient_at_that_power_factor_microvolt_per_K": {"300 K": 206, "600 K": 308, "900 K": 385}, "gap_of_these_bands_eV": 3.55}, "ground_state": {"method": "r²SCAN", "program": "dft", "energy_above_hull_meV_per_atom": 0, "magnetic_order": "none"}, "notes_on_the_results": {"notes": ["The holes are so heavy that they may hop rather than move in bands, which the calculation assumes.", "The bands are r²SCAN's, corrected by a fit to HSE06's own levels at 56 k-points. Near the edges the fit misses a point that is left out of it by about 1 meV, on average.", "The bands have a gap of 3.55 eV, against a gap of 2.49 eV in r²SCAN with spin–orbit coupling.", "Within 0.3 eV of their top, the valence bands have maxima at Γ (one valley) and at Γ (one valley, shared by 2 bands, 0.15 eV lower).", "The highest power factor is sought among the dopings of 10¹⁷ to 10²¹ per cm³ that give the coefficient the carriers' own sign, and leave the Fermi level within 0.5 eV of the gap. At 300, 600 and 900 K it is still rising at one of those limits."]}, "run_times": {"this_property": ["r²SCAN+SOC single point with band energies, 4 runs (9 atoms, 5×5×5 k-mesh): from 7 s (bands at 3 k-points) to 13 s (bands at 16 k-points) on 4 vCPUs, summing to 38 s.", "r²SCAN+SOC single point with band energies (9 atoms, 5×5×5 k-mesh, bands at 70 k-points): 7 s on 16 vCPUs (AMD EPYC).", "Gaussian-process model of a hybrid's correction to the bands, 3 runs: 1 to 2 s each on 4 vCPUs (AMD EPYC), summing to 4 s.", "HSE06+SOC single point with band energies, 2 runs (9 atoms, 4×4×4 k-mesh, light settings): 22 s (bands at 20 k-points) and 26 s (bands at 28 k-points) on 16 vCPUs (AMD EPYC).", "BoltzTraP2, band interpolation and Boltzmann transport (9 atoms, 4 bands, 69 irreducible k-points): 6 s on 4 vCPUs (AMD EPYC).", "BoltzTraP2, band interpolation and search for valleys (9 atoms, 4 bands, 69 irreducible k-points): 3 s on 4 vCPUs (AMD EPYC).", "Together these used 18 vCPU-minutes."]}}